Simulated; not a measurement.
{"formula": "BaRhPtBi2", "space_group": "P2_1/m", "property": "relaxed structure and formation energy", "method": {"name": "r²SCAN+rVV10", "program": "dft"}, "notes": ["A learned potential took the relaxation's first steps, and DFT finished it. No distortion of lower symmetry was looked for, except any that an order of spins or orbitals brings, so the crystal may be unstable against one.", "The values with spin–orbit coupling rest on a further run, with no atom moved. All the others leave it out. In our tests on four compounds of Pb, formation energies lay 0.12 eV per atom below measured enthalpies on average without the coupling, and 0.03 below with it.", "The hull is built from a list of measured and predicted phases of these elements, in the same method. Most of those were relaxed by a learned potential and then loosely by DFT, which in a few left the potential's cell as it was.", "In our tests the cohesive energies of 22 transition metals missed by 0.4 eV per atom on average, and a compound carries its elements' errors in proportion.", "Without spin–orbit coupling, which lowers free atoms of Tl, Pb, Bi and Po, the cohesive energy is too high.", "The states at the Fermi level are averaged over about 0.1 eV.", "A label such as Bi1 counts that element's sites, in the structure's order.", "The formation energy is relative to bcc Ba, fcc Rh, fcc Pt and rhombohedral Bi.", "Our list of phases has no other structure of this formula, so none was compared."], "values": {"formation_energy_eV_per_atom": -0.611, "energy_above_hull_meV_per_atom": 5, "cohesive_energy_eV_per_atom": 4.46, "band_gap_eV": 0.0, "states_at_fermi_level_per_eV_per_atom": 0.56, "unenhanced_sommerfeld_coefficient_mJ_per_K2_per_mol_of_atoms": 1.33, "density_g_per_cm3": 11.15, "volume_Å3_per_atom": 25.42, "magnetic_order": "none", "formation_energy_with_spin_orbit_eV_per_atom": -0.549, "band_gap_with_spin_orbit_eV": 0.0, "states_at_fermi_level_with_spin_orbit_per_eV_per_atom": 0.57, "dimensions_of_bonding": 3, "is_polar": false, "nearest_neighbours_Å": {"Rh–Bi": 2.7, "Pt–Bi": 2.78, "Ba–Rh": 3.23}, "neighbours": {"Ba": "4 Rh (1 at 3.23, 2 at 3.59 and 1 at 3.88 Å), 9 Bi at 3.65 to 3.79 Å and 4 Pt (2 at 3.69 and 2 at 3.74 Å)", "Rh": "4 Bi (1 at 2.70, 2 at 2.72 and 1 at 2.81 Å), 2 Rh at 3.04 Å and 4 Ba (1 at 3.23, 2 at 3.59 and 1 at 3.88 Å)", "Pt": "5 Bi at 2.78 to 2.82 Å and 4 Ba (2 at 3.69 and 2 at 3.74 Å)", "Bi1": "4 Rh (1 at 2.70, 2 at 2.72 and 1 at 2.81 Å), 1 Pt at 2.79 Å and 5 Ba (2 at 3.67 and 3 at 3.79 Å)", "Bi2": "4 Pt (2 at 2.78, 1 at 2.81 and 1 at 2.82 Å), 4 Bi at 3.45 Å and 4 Ba (2 at 3.65, 1 at 3.67 and 1 at 3.72 Å) [distorted cuboctahedron]"}, "lowest_mixture_of_other_formulas": [{"formula": "BaPt2Bi2", "space_group": "P2_1/m", "share_of_atoms": 0.5, "formation_energy_eV_per_atom": -0.691, "structure_is_by_analogy": true}, {"formula": "BaRhBi2", "space_group": "Cmcm", "share_of_atoms": 0.4, "formation_energy_eV_per_atom": -0.675, "structure_is_from": "Alexandria"}, {"formula": "Rh", "share_of_atoms": 0.1}], "energy_above_that_mixture_meV_per_atom": 5}, "structure": {"cell": {"a": 4.929, "b": 4.836, "c": 10.673, "beta": 92.07}, "sites": [["Ba", "2e", 0.237, 0.25, 0.243], ["Rh", "2e", 0.8132, 0.25, 0.005], ["Pt", "2e", 0.2591, 0.25, 0.6284], ["Bi", "2e", 0.292, 0.25, 0.8896], ["Bi", "2e", 0.7503, 0.25, 0.5012]], "relaxed_in": "r²SCAN+rVV10", "before_relaxation": {"source": "a calculated one from the Open Quantum Materials Database", "space_group": "P2_1/m", "cell": {"a": 4.985, "b": 4.885, "c": 10.909, "beta": 91.77}, "sites": [["Ba", "2e", 0.2378, 0.25, 0.2416], ["Rh", "2e", 0.8102, 0.25, 0.0038], ["Pt", "2e", 0.2554, 0.25, 0.6298], ["Bi", "2e", 0.2898, 0.25, 0.8892], ["Bi", "2e", 0.7492, 0.25, 0.5013]]}}, "notes_on_the_results": {"notes": ["The relaxed crystal is itself among the listed phases, one from OQMD.", "No lower state came from starting with parallel or opposed spins."], "on_the_method": {"known_error": "On compounds with a large volume per atom in our tests, it missed measured formation enthalpies by 0.06 eV per atom and volumes by 1.7% on average. Its competing phases and elements may have used any of our builds. Put on one zero, their energies agreed within 0.13 meV per atom in nine of ten, but about one magnetic run in fifty ended in another state."}}, "run_times": {"relaxation_and_ground_state": ["The learned potential PET-MAD, first guess at the structure, which DFT may not use (10 atoms): 16 s on 4 vCPUs (AMD EPYC).", "r²SCAN+rVV10 single point, 3 runs (10 atoms): from 13 s (40 k-points, spin-polarised) to 15 s (144 k-points, light settings) on 4 vCPUs (AMD EPYC), summing to 41 s.", "r²SCAN+rVV10 single point, 9 runs: from 10 s (10 atoms, 128 k-points, spin-polarised, light settings) to 30 s (20 atoms, 64 k-points, spin-polarised, light settings) on 16 vCPUs (AMD EPYC), summing to 2.6 min.", "r²SCAN+rVV10 relaxation (10 atoms, 144 k-points, 6 steps): 15 s on 16 vCPUs (AMD EPYC).", "r²SCAN+rVV10 single point with band energies (10 atoms, 168 k-points, bands at 232 k-points): 19 s on 16 vCPUs (AMD EPYC).", "r²SCAN+rVV10 single point with density of states (10 atoms, 72 k-points, 576-point k-mesh for the density of states): 17 s on 16 vCPUs (AMD EPYC).", "r²SCAN+rVV10+SOC single point with density of states (10 atoms, 72 k-points, 576-point k-mesh for the density of states): 51 s on 16 vCPUs (AMD EPYC).", "Together these used 72 vCPU-minutes."]}}